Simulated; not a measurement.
{"formula": "Mn3Pd2Au6", "space_group": "C2/m", "property": "magnetocrystalline anisotropy and orbital moments", "method": {"name": "r²SCAN with spin–orbit coupling, in the projected form, by second variation, summed by tetrahedra, without the spins' canting", "program": "dft", "known_error": "On 20 ferromagnetic metals in our tests, given their measured structures and orders, it had the measured easy direction for 16 and the anisotropy constant within a factor of two for 10, but another order can reverse its sign. r²SCAN has no unique form for spins that can tilt. On 60 random magnets with small cells, in the DFT code but with smearing, older PAW data and coarser k-meshes, the spin–orbit part in its multicollinear form, which we trust less, differed from the projected form's by a median of 21%, and had the other sign for 6."}, "notes": ["With so heavy an element, second variation can be a third off a self-consistent result.", "The anisotropy is for 0 K, and includes the dipolar energy. We haven't tested the orbital moments against measurements.", "An element's sites are numbered as they come in the structure.", "The remaining notes are on the crystal's structure and ground state.", "r²SCAN can give a metal moments that are too large, or that the real one lacks, and can choose the wrong order."], "caution": "Some of these results are doubtful; see the notes after them.", "values": {"anisotropy_constant_MJ_per_m3": 0.081, "anisotropy_energy_meV_per_magnetic_atom": 0.032, "hard_axis": "[1 −0.03 −0.86]", "direction_is_clear_of_the_k_point_error": false, "spin_magnetisation_T": 0.82, "orbital_moments_μB": {"spins along [0.22 1 0.45]": {"Mn1": 0.009, "Mn2": 0.007, "Au1": 0.029, "Au2": 0.031, "Au3": 0.029}, "spins along [0.47 −0.98 1]": {"Mn1": 0.01, "Mn2": 0.006, "Au1": 0.03, "Au2": 0.031, "Au3": 0.028}}}, "structure": {"cell": {"a": 12.208, "b": 4.753, "c": 7.32, "beta": 116.9}, "sites": [["Mn", "2a", 0, 0, 0], ["Mn", "4i", 0.3295, 0, 0.6756], ["Pd", "4i", 0.1728, 0, 0.8485], ["Au", "4i", 0.0812, 0, 0.4174], ["Au", "4i", 0.2627, 0, 0.2743], ["Au", "4i", 0.4278, 0, 0.1065]], "relaxed_in": "r²SCAN", "starting_structure": "a calculated one from the Alexandria database"}, "ground_state": {"method": "r²SCAN", "program": "dft", "energy_above_hull_meV_per_atom": 82, "magnetic_order": "ferromagnetic"}, "notes_on_the_results": {"notes": ["Spin–orbit coupling is added to the collinear state by second variation. In r²SCAN the spin moments within atomic spheres are Mn1 4.23, Mn2 4.16, Pd 0.04, Au1 0.08, Au2 0.09, Au3 0.08 μB.", "The easiest direction comes out as [0.22 1 0.45]. Spins along [0.47 −0.98 1] cost 0.032 meV per magnetic atom more, and along [1 −0.03 −0.86], the hardest, 2.523. The barrier between the first two is K = 0.08 MJ/m³, to within about 0.09 from the k-points and how they are summed. K is too near its error, so which direction is easier isn't settled.", "In meV per magnetic atom, the energy along [0.47 −0.98 1] less that along [0.22 1 0.45] is made of +0.0328 from spin–orbit coupling in second variation with smearing, +0.0000 from removing the smearing and −0.0007 from the dipolar fields between the atoms (without a sample's shape). Half the change in each element's spin–orbit energy is Mn +0.0113, Pd −0.0036, Au +0.0338. That splits what two elements cause together equally between them, and would add up to the first part if second order were exact.", "Orbital moments are means over a site's atoms, projected on orthogonalised (Löwdin) atomic orbitals, in second variation, and positive where parallel to the atom's spin.", "The anisotropy field 2|K|/M would be 0.249 T and the hardness 0.39, but no field, magnetic hardness or energy product is given as a value, since K's sign isn't settled.", "The dipolar part is summed over the spin density of the run without spin–orbit coupling. It leaves out each atom's field on itself, taking an atom to be all the points that lie nearest to it.", "In its projected form, r²SCAN sees the spin density only along the direction that is being tested, so a tilt of the spins away from that direction has no exchange field. Symmetry lets the spins cant when they lie along some of these directions. The projected form leaves out the energy of that canting, which can exceed the whole anisotropy, and reverse its sign.", "The finest k-mesh has 6,480 points. The directions' energies are summed on it by tetrahedra, which have no smearing but converge more slowly with the k-mesh. The density, the spin and orbital moments and the elements' shares have a Gaussian smearing of 0.1 eV. The PAW data and the cutoff, of 528 eV, are the defaults of the DFT code.", "The remaining notes are on the crystal's structure and ground state.", "The crystal's relaxation began in space group P-1 with 11 atoms in the primitive cell, and ended within 0.03 Å of the higher symmetry of space group C2/m."]}, "run_times": {"this_property": ["r²SCAN single point (11 atoms, 240 k-points, spin-polarised): 45 s on 16 vCPUs (Intel Xeon).", "NumPy and SciPy, dipolar sum over the spin density: 4 s on 16 vCPUs (Intel Xeon).", "r²SCAN single point with force-theorem magnetic anisotropy, continued from the converged state, 2 runs (11 atoms, 240 k-points, spin-polarised): 7.7 min (1,920-point k-mesh for the non-self-consistent bands) and 20 min (6,480-point k-mesh for the non-self-consistent bands) on 16 vCPUs (Intel Xeon).", "Together these used 7.5 vCPU-hours."]}}